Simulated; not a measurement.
{"formula": "RhPd2Pt2", "space_group": "R-3m", "property": "orbital make-up of the electronic states", "method": {"name": "r²SCAN, with Löwdin's projections of the states", "program": "our DFT code", "known_error": "In our tests on 61 crystals, our DFT code and VASP agreed within 0.05 eV on a centre and 1 point on a share nine times in ten, but another choice of orbitals often changes a share by 10 to 60% of itself, and typically moves a centre by 0.1 eV, or by 0.3 for an early metal's d and 0.7 for a metal's p."}, "notes": ["Our DFT code projects the states on free atoms' orbitals, made orthogonal by Löwdin's method, and our own script averages over energy, so counts and shares are approximate.", "A shell's centre is the mean energy of the middle 80% of its filled states, over all its element's atoms, and its marks are the means around their 10% and 90% points. Its count includes its share of the bonds, so a formally empty shell has one too.", "Energies are from the Fermi level, and states are counted down to −12 eV. A shell may have gaps between its marks, so its centre is a mean and needn't be a level. Weight in a distant band can pull a mark far out, and the centre too.", "Densities of states are of both spins, and are converged to about 5%, except beside narrow peaks and in dips. Those at the Fermi level are averaged over about 0.1 eV, so beside a steep edge they take in its tail.", "The rest of the states lies in shells that aren't named, such as most elements' outer s, or in no orbital, as between the atoms. Most metals' empty p shells aren't projected on, so their neighbours' counts and shares take in part of that weight.", "These states are calculated without spin–orbit coupling, which would split Pt 5d.", "The remaining notes are on the crystal's structure and ground state.", "The magnetic orders were compared without spin–orbit coupling, which is strong on Rh, and can change which is lowest.", "r²SCAN can give a metal moments that are too large, or that the real one lacks, and can choose the wrong order."], "structure": {"cell": {"a": 2.754, "c": 34.138}, "sites": [["Rh", "3a", 0, 0, 0], ["Pd", "6c", 0, 0, 0.1334], ["Pt", "6c", 0, 0, 0.3987]], "relaxed_in": "r²SCAN", "starting_structure": "a calculated one from the Alexandria database"}, "values": {"filled_shells": {"Rh 4d": {"electrons_per_atom": 8.1, "centre_eV": -2.81, "lower_mark_eV": -5.6, "upper_mark_eV": -0.5}, "Pd 4d": {"electrons_per_atom": 9.3, "centre_eV": -2.55, "lower_mark_eV": -4.8, "upper_mark_eV": -0.5}, "Pt 5d": {"electrons_per_atom": 8.9, "centre_eV": -3.49, "lower_mark_eV": -5.9, "upper_mark_eV": -0.7}}, "states_at_the_fermi_level_per_eV_per_atom": 1.42, "mean_states_per_eV_per_atom_in_ranges_from_the_fermi_level": {"−1.5 to 0 eV": 1.55, "−0.3 to 0 eV": 1.76, "0 to 0.3 eV": 1.0, "0 to 1.5 eV": 0.63}, "shares_at_the_fermi_level_percent": {"Pd 4d": 39, "Pt 5d": 34, "Rh 4d": 23, "the rest": 5}, "states_at_the_fermi_level_per_eV_per_atom_of_its_element": {"Rh 4d": 1.65, "Pd 4d": 1.38, "Pt 5d": 1.2}}, "ground_state": {"method": "r²SCAN", "program": "our DFT code", "energy_above_hull_meV_per_atom": 29, "magnetic_order": "ferromagnetic"}, "notes_on_the_results": {"notes": ["Within 1.5 eV of the Fermi level the density of states, per eV and atom and averaged over about 0.1 eV, is highest (1.85) at −0.25 eV. Within 1.5 eV of the Fermi level it is lowest (0.26) at the upper end of that range."]}, "run_times": {"this_property": ["Our DFT code, r²SCAN single point with density of states (5 atoms, 15×15×15 k-mesh, 27×27×27 k-mesh for the density of states, spin-polarised): 90 s on 16 vCPUs (AMD EPYC)."]}}